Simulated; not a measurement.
{"formula": "Pd5ZnS", "space_group": "P4/mmm", "property": "Bader charges", "method": {"name": "r²SCAN, with Bader's analysis of the density", "program": "our DFT code", "known_error": "In our tests on over 100 crystals, our DFT code's and VASP's mean charges of an element differed by 0.01 e in the median, and by about 0.3 e at most, in perchlorates, where our DFT code's match a calculation with all the electrons."}, "notes": ["Sites are numbered by element in the order of the structure's list, and are given only where an element's atoms differ by 0.05 e or more.", "A Bader charge is not an oxidation state: in a salt it's usually smaller, and in an alloy it also counts how the atoms share the space.", "Our own script averages the atoms' charges, and gives any maximum of the density on a bond between two like atoms of a non-metal or metalloid to those atoms.", "Electrons between the atoms, as in an electride, count as an atom's unless the density has a maximum there."], "structure": {"cell": {"a": 3.913, "c": 6.812}, "sites": [["Pd", "1a", 0, 0, 0], ["Pd", "4i", 0, 0.5, 0.2846], ["Zn", "1c", 0.5, 0.5, 0], ["S", "1b", 0, 0, 0.5]], "relaxed_in": "r²SCAN", "starting_structure": "a calculated one, made by putting other elements into a structure from the Materials Project or the Crystallography Open Database and relaxing it with the learned potential PET-OMat"}, "values": {"mean_charges_e": {"Pd": -0.04, "Zn": 0.58, "S": -0.38}, "charges_of_unlike_sites_e": {"Pd1": -0.21, "Pd2": 0.0}, "mean_basin_volumes_Å3": {"Pd": 15.9, "Zn": 11.3, "S": 13.7}}, "ground_state": {"method": "r²SCAN", "program": "our DFT code", "energy_above_hull_meV_per_atom": 5, "magnetic_order": "none"}, "run_times": {"this_property": ["Our DFT code, r²SCAN single point with Bader charges (7 atoms, 810 k-points): 18 s on 4 vCPUs (AMD EPYC)."]}}